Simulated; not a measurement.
{"formula": "Ba3Ni2Zn4", "space_group": "C2/m", "property": "electric field gradients and quadrupole couplings", "method": {"name": "r²SCAN", "program": "our DFT code", "known_error": "In our tests on 74 crystals, 83 quadrupole couplings of various elements lay typically 10% from the measured ones, and within 25% four times in five, though small ones can be far off."}, "notes": ["The gradients are for atoms at rest. Vzz is the tensor's principal value of largest size. A coupling is the size of eQVzz/h, for the isotope's tabulated quadrupole moment Q (Stone, IAEA, INDC(NDS)-0833, 2021). A site's number counts its element's sites in the structure's order.", "The gradient at Ni is less sure than the known error says. In our repeats of gradients over 0.3 × 10²¹ V/m² that passed our other checks, our DFT code's and VASP's sizes differed by over a quarter at 17 of 48 sites of Ni and 12 of 44 of Ir, against 4% of all others."], "caution": "Some of these results are doubtful; see the notes after them.", "structure": {"cell": {"a": 11.746, "b": 4.262, "c": 9.642, "beta": 109.96}, "sites": [["Ba", "2a", 0, 0, 0], ["Ba", "4i", 0.4018, 0, 0.3147], ["Ni", "4i", 0.3123, 0, 0.6953], ["Zn", "4i", 0.1759, 0, 0.4319], ["Zn", "4i", 0.2713, 0, 0.9292]], "relaxed_in": "r²SCAN", "starting_structure": "a calculated one from the Alexandria database"}, "values": {"sites": {"Ba1": {"Vzz_1e21_V_per_m2": -12.5, "asymmetry": 0.41, "isotope": "137Ba", "quadrupole_coupling_size_MHz": 71.1, "highest_NQR_line_MHz": 36.5}, "Ba2": {"Vzz_1e21_V_per_m2": -6.51, "asymmetry": 0.99, "isotope": "137Ba", "quadrupole_coupling_size_MHz": 37.1, "highest_NQR_line_MHz": 21.4}, "Ni": {"Vzz_1e21_V_per_m2": 2.33, "asymmetry": 0.49, "isotope": "61Ni", "quadrupole_coupling_size_MHz": 9.12, "highest_NQR_line_MHz": 4.74}, "Zn1": {"Vzz_1e21_V_per_m2": 5.38, "asymmetry": 0.11, "Vzz_axis": "at 73° to its shortest bond (to Ni)", "isotope": "67Zn", "quadrupole_coupling_size_MHz": 15.9, "highest_NQR_line_MHz": 4.75}, "Zn2": {"Vzz_1e21_V_per_m2": -6.18, "asymmetry": 0.62, "Vzz_axis": "towards a neighbouring Ni", "isotope": "67Zn", "quadrupole_coupling_size_MHz": 18.2, "highest_NQR_line_MHz": 5.14}}}, "ground_state": {"method": "r²SCAN", "program": "our DFT code", "energy_above_hull_meV_per_atom": 106, "magnetic_order": "none"}, "notes_on_the_results": {"notes": ["At Ba1, Ba2 and Ni, a coarser mesh of k-points may change the gradient by up to a quarter, or by 0.04 × 10²¹ V/m² where it is small.", "Where the asymmetry is near 1, Vzz's sign and axis say little."]}, "run_times": {"this_property": ["Our DFT code, r²SCAN single point with electric field gradients, 2 runs (9 atoms): 22 s (972 k-points) and 32 s (1,920 k-points) on 16 vCPUs (AMD EPYC)."]}}